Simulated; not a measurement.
{"formula": "MgScO(BO3)", "space_group": "Pnma", "property": "Seebeck coefficient against doping and temperature", "of": {"carriers": "holes"}, "method": {"name": "Boltzmann equation at a constant relaxation time, on HSE06's bands with spin–orbit coupling", "program": "The DFT code and BoltzTraP2 26.3.1", "known_error": "In our only tests with gaps over 1 eV in r²SCAN, on three oxides and TiCoSb, whose gaps reach 2.2 eV, it fell short of all 14 measured coefficients, typically by a third. Our tests had bands that were fitted to HSE06's levels at fewer k-points. Our checks add no k-points between the lines that a note describes, so a value can occasionally be off by several times what they show, above all where many bands cross near an edge, as in a supercell."}, "notes": ["Each mass is that of one parabolic band with as many holes and the same conductivity or Seebeck coefficient.", "The values without an axis are for grains of all orientations side by side.", "While one sign of carrier conducts, the coefficient depends on how the relaxation time changes with energy, and not on its length. The second set of values has scattering in proportion to the density of states, which in doped crystals missed measurements by more, nearly always falling short, and sometimes had the wrong sign.", "Doping only moves the Fermi level in the static crystal's bands, which is crude at 10²¹ per cm³. Phonon drag and polarons are left out, and whether the crystal can be so doped or so heated isn't calculated.", "The remaining notes are on the crystal's structure and ground state.", "The gap in r²SCAN is typically 20 to 30% too narrow, by our tests."], "caution": "Some of these results are doubtful; see the notes after them.", "values": {"net_doping_per_cm3": [1e+18, 1e+19, 1e+20, 1e+21], "seebeck_coefficient_microvolt_per_K": {"300 K": [690, 491, 294, 106], "600 K": [761, 563, 365, 172], "900 K": [806, 607, 409, 214]}, "seebeck_coefficient_with_scattering_by_density_of_states_microvolt_per_K": {"300 K": [659, 461, 265, 74], "600 K": [721, 523, 324, 126], "900 K": [763, 565, 366, 168]}, "seebeck_coefficient_by_axis_microvolt_per_K": {"a": {"300 K": [692, 494, 300, 146], "600 K": [813, 615, 418, 231], "900 K": [854, 656, 458, 261]}, "b": {"300 K": [691, 492, 295, 109], "600 K": [766, 567, 369, 177], "900 K": [813, 615, 417, 222]}, "c": {"300 K": [689, 491, 293, 100], "600 K": [751, 553, 355, 159], "900 K": [791, 592, 394, 197]}}, "conductivity_over_relaxation_time_1e18_per_ohm_m_s": {"300 K": [0.009, 0.09, 0.89, 7.9], "600 K": [0.0063, 0.063, 0.62, 5.4], "900 K": [0.0043, 0.043, 0.42, 3.8]}, "conductivity_over_relaxation_time_by_axis_1e18_per_ohm_m_s": {"a": {"300 K": [0.0016, 0.016, 0.15, 1.4], "600 K": [0.0014, 0.014, 0.14, 1.4], "900 K": [0.0012, 0.012, 0.12, 1.2]}, "b": {"300 K": [0.01, 0.1, 1.0, 9.0], "600 K": [0.0072, 0.072, 0.72, 6.3], "900 K": [0.0051, 0.051, 0.5, 4.6]}, "c": {"300 K": [0.015, 0.15, 1.5, 13], "600 K": [0.01, 0.1, 1.0, 8.5], "900 K": [0.0066, 0.065, 0.65, 5.7]}}, "fermi_level_below_the_valence_band_top_eV": {"300 K": [-0.15, -0.09, -0.03, 0.06], "600 K": [-0.36, -0.24, -0.12, 0.02], "900 K": [-0.59, -0.41, -0.23, -0.04]}, "conductivity_mass_in_electron_masses": {"300 K": [3.1, 3.1, 3.2, 3.6], "600 K": [4.5, 4.5, 4.6, 5.2], "900 K": [6.6, 6.6, 6.6, 7.3]}, "seebeck_mass_in_electron_masses": {"300 K": [4.6, 4.6, 4.5, 3.9], "600 K": [4.0, 4.0, 4.0, 3.8], "900 K": [3.7, 3.7, 3.7, 3.6]}, "highest_power_factor_over_relaxation_time_1e10_W_per_m_K2_s": {"300 K": 11, "600 K": 16, "900 K": 18}, "doping_at_that_power_factor_per_cm3": {"300 K": 4e+20, "600 K": 9e+20, "900 K": 1e+21}, "seebeck_coefficient_at_that_power_factor_microvolt_per_K": {"300 K": 172, "600 K": 184, "900 K": 214}, "gap_of_these_bands_eV": 6.41}, "structure": {"cell": {"a": 9.483, "b": 3.23, "c": 9.336}, "sites": [["Mg", "4c", 0.0961, 0.25, 0.1889], ["Sc", "4c", 0.112, 0.25, 0.5887], ["B", "4c", 0.1785, 0.25, 0.8759], ["O", "4c", 0.0139, 0.25, 0.3878], ["O", "4c", 0.0367, 0.25, 0.8502], ["O", "4c", 0.234, 0.25, 0.0129], ["O", "4c", 0.2655, 0.25, 0.756]], "relaxed_in": "r²SCAN", "starting_structure": "a calculated one from the Open Quantum Materials Database"}, "ground_state": {"method": "r²SCAN", "program": "dft", "energy_above_hull_meV_per_atom": 0, "magnetic_order": "none"}, "notes_on_the_results": {"notes": ["HSE06's levels were calculated at every k-point. A rough fit to them, from r²SCAN's bands, served only to choose the first of those k-points.", "The bands have a gap of 6.41 eV, against a gap of 5.10 eV in r²SCAN with spin–orbit coupling.", "Within 0.3 eV of their top, the valence bands have maxima at the zone-boundary point k = (0.5, 0, 0) (one valley, shared by 2 bands), at a point near k = (0, 0.29, 0.5) (2 valleys, 0.16 eV lower), at Γ (one valley, 0.19 eV lower) and at the zone-boundary point k = (0.5, 0, 0.5) (one valley, shared by 2 bands, 0.21 eV lower). Here k is in the reciprocal axes of the conventional cell. Valleys with a barrier of under 15 meV between them count as one. Where two bands cross, the interpolation can make the crossing look like a valley.", "The sums count the calculated bands' states within 1.2 eV of the band edges, with BoltzTraP2's limit on the Fermi function's argument (fd._FD_XMAX) set to 60. For the second set, our script finds the mean squared velocity at each energy in bins of 0.005 meV, on up to eight randomly shifted k-meshes.", "BoltzTraP2 interpolated the bands from 230 k-points that symmetry leaves distinct, and misses further points near the edges by about 1 meV. The crystal's lattice planes lie up to 9.5 Å apart, so each k-point near a band edge was put on a line of 12 across the zone, at right angles to those planes. As a check, the sums were repeated with lines of half as many, and with a Fourier series that is smoother from one line to the next, each time with other random shifts. That changes the given tables of Seebeck coefficients and conductivities by 2% or less, with a coefficient's size taken as at least 86 μV/K and at most 500.", "The highest power factor is sought among the dopings of 10¹⁷ to 10²¹ per cm³ that give the coefficient the carriers' own sign, and leave the Fermi level within 0.5 eV of the gap. At 900 K it is still rising at one of those limits.", "The remaining notes are on the crystal's structure and ground state.", "Learned potentials relaxed some other structures of this formula and put them higher, and DFT didn't calculate them, so one may still be lower."]}, "run_times": {"this_property": ["r²SCAN+SOC single point with band energies, 5 runs (28 atoms, 32 k-points): from 13 s (bands at 4 k-points) to 35 s (bands at 61 k-points) on 16 vCPUs (AMD EPYC), summing to 99 s.", "Gaussian-process model of a hybrid's correction to the bands, 3 runs: 1 to 2 s each on 4 vCPUs (Intel Xeon), summing to 5 s.", "HSE06+SOC single point with band energies, 3 runs (28 atoms, 12 k-points, light settings): from 78 s (bands at 9 k-points) to 1.7 min (bands at 12 k-points) on 32 vCPUs (AMD EPYC), summing to 4.4 min.", "HSE06+SOC single point with band energies, 4 runs (28 atoms, 12 k-points, light settings): from 7.2 min to 29 min (both of those: bands at 72 k-points) on 32 vCPUs (Intel Xeon), summing to 62 min.", "BoltzTraP2, band interpolation and Boltzmann transport, 3 runs (28 atoms): from 26 s (23 bands, 230 irreducible k-points) to 34 s (22 bands, 131 irreducible k-points) on 4 vCPUs (Intel Xeon), summing to 91 s.", "BoltzTraP2, band interpolation and search for valleys (28 atoms, 23 bands, 86 irreducible k-points): 3 s on 4 vCPUs (Intel Xeon).", "Together these used 36 vCPU-hours."]}}